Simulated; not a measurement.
{"material": "amorphous SiO₂/largely crystalline HfO₂ with an oxide layer of 75% Ti and 25% Ho", "family": "dipole layers between amorphous silica and largely crystalline hafnia", "design": {"dopant": "Ho", "codopant": "Ti", "share": 75}, "added_cations_1e14_per_cm2": {"Ho": 1.81, "Ti": 5.44}, "method": "Learned potentials made this structure. NEP89 quenched the two films, and PET-MAD relaxed them, and then, with every mass set to 25 u, melted the middle of the stack at 5000 K, held it at 3200 K for 4.5 ps, cooled it to 1400 K in 9 ps and then to 100 K, and relaxed it. r²SCAN in our DFT code at 500 eV (PAW, Γ point, dipole correction) then relaxed it for up to 12 steps, towards 0.12 eV/Å. Atoms tagged 0 stayed where the potentials put them, and those tagged 2 moved as one body. The undoped stacks' and crystalline oxides' values were calculated beforehand in our DFT code, with the same PAW files. A threshold shift is the vacuum step of a blank, which is the same stack with a layer of HfO₂, less this stack's. The learned potential is poor for open 4f shells, so it melted Y in place of Ho, and only the DFT relaxation tells the two apart. There Ho is trivalent, with its 4f electrons held in the core, so their levels are left out of the gap.", "check_against_measurements": "This method missed its check: for six elements, differences between mean shifts were 0.32 V off, where 0.25 was allowed and predicting no change gives 0.44. That supports a large change's direction, and not its size. The other quantities are unchecked. No measured shift was compared for Ho. Measured with Ti alone, in other stacks: about +0.25 V for 1 nm of its oxide (Maeng et al., Applied Physics Letters 96, 082905, 2010).", "limits": "There is no silicon channel, gate metal or fixed charge, and the layer was put at the interface by hand. The potentials have no explicit long-range electrostatics. PET-MAD's energies favour large dipoles more than r²SCAN's do, so it probably exaggerates differences between layers. The slab's free faces can set its gap. The melt's height is fixed by an assumed volume for each oxide, which the added thickness mostly repeats.", "note": "This is one small glass. Its step scatters from glass to glass by 0.6 to 1.2 V, depending on the layer, so only the mean of many is a prediction. A state's shares are as our DFT code divides it among the atoms, and another division would give other shares.", "caution": "Some of these results are doubtful; see the notes after them.", "zero_of_the_shifts": "The blank only adds HfO₂ to HfO₂, which should shift nothing, yet its vacuum step lies 0.26 ± 0.05 V from that of the stack with no layer, for an unknown cause. So the zero of these shifts is unsure by about that much, and those from the blank were mostly more negative than the measured ones. This layer's mean shift is negative from the blank and positive from the stack with no layer, so the calculation doesn't show which way it moves a threshold.", "threshold_shift_of_all_cells_V": {"mean": -0.212, "standard_error": 0.063, "cells": 127, "mean_from_the_stack_with_no_layer": 0.057}, "r2SCAN": {"vacuum_step_hafnia_less_silica_eV": -1.628, "slab_gap_eV": 3.351, "highest_filled_state_shares": {"Si": 0.0, "O": 0.92, "Hf": 0.05, "Ti": 0.01, "Ho": 0.03}, "lowest_empty_state_shares": {"Si": 0.01, "O": 0.2, "Hf": 0.01, "Ti": 0.77, "Ho": 0.0}, "threshold_shift_V": -0.224, "largest_force_left_eV_per_angstrom": 0.084, "dopants": {"Ho": {"effective_coordination_number": 4.85, "oxygen_bond_angstrom": 2.203, "share_of_its_oxygens_on_Si": 0.27, "share_of_its_oxygens_on_Hf": 0.36}, "Ti": {"effective_coordination_number": 3.98, "oxygen_bond_angstrom": 1.828, "share_of_its_oxygens_on_Si": 0.38, "share_of_its_oxygens_on_Hf": 0.33}}, "Si_O_Si_bridges": 43, "oxygens_on_one_Si": 10, "O_O_bonds": 0}, "structure_from_the_learned_potentials": {"cell_angstrom": [10.5, 10.5, 29.0], "elements": "Si Si Si O O O O O Si O O O O O O O O O Si O Si O O O Si O O O O O Si O Si O O Si Si O Si Si Si O O O Si O O O Si O O Si O Si Si O O O O O O O O Si O O O Si Si O Si Si Hf O O Hf Hf O Hf O O O O O O Hf O Hf O Hf Hf O O Hf Hf O O O O Hf O O Hf O O O O Hf Hf Hf O Hf O O O O O Hf O O O O O Hf O Hf Hf O Hf O O O Hf O Hf O O O O O Hf O O O O O O O Ti Ti O O Ti O Ho Ho O Ti Ti O Ti O O O O O O", "tags": "10100011001001011011010010101011010110001111011001101101000110010101100012212221222112122222121212221112112111221111212111212122111122222121112111111111111111111111111", "positions_angstrom": [[4.429, 0.328, 11.889], [5.356, 6.507, 5.887], [5.362, 1.927, 9.237], [4.18, 5.397, 5.726], [1.628, 4.806, 5.655], [1.114, 8.47, 7.821], [4.948, 3.369, 9.811], [2.117, 6.361, 12.678], [8.049, 5.33, 6.099], [6.78, 2.412, 8.552], [9.965, 2.523, 12.025], [6.089, 2.103, 6.035], [2.906, 4.525, 7.951], [1.829, 3.834, 12.038], [0.042, 10.028, 6.023], [5.478, 4.318, 12.278], [0.83, 9.47, 12.905], [6.75, 5.894, 5.294], [2.834, 5.622, 9.2], [5.658, 10.013, 12.584], [1.043, 8.726, 6.229], [5.519, 8.092, 9.762], [2.514, 9.02, 5.67], [9.442, 9.755, 8.355], [10.192, 2.807, 8.914], [4.476, 9.098, 7.573], [3.21, 9.776, 11.549], [7.927, 3.803, 6.608], [1.545, 1.104, 11.505], [8.487, 1.21, 6.804], [6.238, 7.258, 10.968], [0.986, 3.007, 9.842], [0.017, 8.71, 8.979], [7.578, 8.119, 11.33], [3.513, 2.834, 6.014], [0.985, 2.591, 11.413], [8.663, 2.018, 11.185], [0.571, 7.324, 5.569], [4.574, 1.642, 6.387], [4.758, 7.742, 8.407], [1.319, 5.398, 11.71], [9.095, 1.875, 9.65], [5.115, 0.931, 10.5], [3.958, 1.423, 13.002], [0.358, 5.767, 6.008], [9.346, 4.333, 9.037], [0.809, 9.289, 10.285], [5.62, 6.753, 7.47], [9.351, 6.058, 8.534], [1.47, 5.71, 10.089], [6.486, 5.727, 10.324], [4.083, 9.208, 5.993], [3.879, 5.431, 10.468], [9.384, 5.588, 13.452], [9.804, 0.37, 7.227], [9.669, 7.359, 9.4], [4.896, 7.964, 5.268], [0.142, 5.61, 7.629], [4.504, 1.344, 7.991], [8.15, 0.552, 11.576], [10.236, 5.403, 12.082], [0.369, 1.413, 7.931], [4.37, 0.25, 5.569], [5.288, 4.666, 10.65], [9.456, 5.36, 5.272], [9.638, 7.054, 14.04], [3.315, 7.041, 8.574], [1.58, 9.979, 11.56], [7.038, 3.928, 12.728], [8.207, 6.273, 7.42], [3.06, 4.377, 6.327], [7.349, 2.369, 7.016], [6.508, 7.677, 18.005], [9.938, 5.121, 23.676], [6.441, 7.928, 23.731], [8.261, 10.065, 19.666], [1.191, 9.079, 23.3], [9.94, 10.371, 23.677], [8.189, 3.828, 23.305], [6.41, 3.658, 19.789], [1.19, 7.609, 21.91], [1.188, 5.085, 21.718], [2.938, 5.121, 23.671], [2.786, 3.676, 19.418], [7.204, 2.965, 13.991], [2.94, 1.245, 22.201], [2.95, 0.948, 19.999], [8.192, 9.078, 23.304], [6.437, 2.678, 23.732], [6.439, 1.242, 22.207], [1.189, 3.829, 23.299], [8.187, 2.357, 21.918], [6.494, 0.942, 20.088], [2.94, 6.495, 22.201], [8.103, 4.919, 19.512], [4.698, 10.334, 21.719], [8.47, 8.826, 17.995], [2.941, 7.931, 23.727], [4.695, 5.085, 21.72], [4.69, 3.829, 23.302], [2.973, 6.18, 20.07], [6.391, 6.16, 19.995], [1.216, 10.145, 19.612], [8.19, 7.608, 21.915], [9.389, 2.13, 16.021], [6.666, 1.816, 16.308], [8.189, 5.082, 21.721], [2.902, 7.527, 18.524], [10.011, 7.541, 18.476], [3.041, 2.038, 18.128], [4.692, 7.609, 21.913], [9.937, 1.243, 22.204], [4.628, 6.053, 17.974], [9.972, 3.719, 19.601], [1.253, 8.7, 18.107], [8.089, 3.472, 17.885], [8.189, 10.333, 21.722], [6.408, 2.152, 18.4], [6.439, 5.119, 23.678], [9.929, 0.997, 20.032], [1.189, 6.208, 18.116], [6.58, 4.722, 16.003], [1.188, 10.334, 21.717], [9.882, 2.208, 18.248], [9.943, 7.93, 23.727], [4.704, 9.989, 19.641], [4.693, 9.079, 23.302], [1.187, 2.358, 21.91], [1.16, 4.859, 19.583], [2.91, 8.916, 19.997], [6.522, 8.942, 19.641], [9.925, 6.23, 20.064], [6.441, 6.492, 22.205], [4.69, 2.359, 21.912], [9.939, 6.494, 22.203], [6.44, 10.369, 23.68], [2.941, 10.371, 23.67], [8.24, 6.332, 18.087], [2.938, 2.681, 23.725], [4.749, 0.902, 18.217], [4.707, 4.804, 19.573], [1.161, 1.089, 18.137], [9.94, 2.68, 23.729], [10.005, 8.927, 19.961], [4.554, 8.581, 18.139], [8.203, 0.894, 18.126], [3.261, 1.638, 16.142], [10.087, 9.311, 15.746], [7.621, 3.195, 15.785], [4.818, 4.96, 16.277], [1.444, 2.528, 14.395], [4.369, 6.428, 15.442], [3.272, 2.292, 14.516], [5.346, 7.138, 12.267], [4.053, 5.935, 13.378], [8.009, 10.119, 16.147], [0.831, 3.486, 17.224], [10.054, 8.823, 14.097], [0.256, 3.246, 15.503], [8.331, 9.59, 13.888], [7.374, 9.634, 12.327], [4.726, 3.462, 17.837], [6.577, 8.601, 16.34], [7.506, 3.127, 11.402], [7.837, 5.306, 13.013], [9.712, 4.524, 14.677], [3.988, 3.963, 14.824]]}, "structure_after_r2SCAN": {"cell_angstrom": [10.5, 10.5, 29.0], "elements": "Si Si Si O O O O O Si O O O O O O O O O Si O Si O O O Si O O O O O Si O Si O O Si Si O Si Si Si O O O Si O O O Si O O Si O Si Si O O O O O O O O Si O O O Si Si O Si Si Hf O O Hf Hf O Hf O O O O O O Hf O Hf O Hf Hf O O Hf Hf O O O O Hf O O Hf O O O O Hf Hf Hf O Hf O O O O O Hf O O O O O Hf O Hf Hf O Hf O O O Hf O Hf O O O O O Hf O O O O O O O Ti Ti O O Ti O Ho Ho O Ti Ti O Ti O O O O O O", "tags": "10100011001001011011010010101011010110001111011001101101000110010101100012212221222112122222121212221112112111221111212111212122111122222121112111111111111111111111111", "positions_angstrom": [[4.495, 0.225, 11.81], [5.356, 6.507, 5.887], [5.381, 1.894, 9.228], [4.18, 5.397, 5.726], [1.628, 4.806, 5.655], [1.114, 8.47, 7.821], [4.938, 3.304, 9.846], [2.149, 6.292, 12.71], [8.049, 5.33, 6.099], [6.78, 2.412, 8.552], [10.004, 2.451, 12.003], [6.089, 2.103, 6.035], [2.906, 4.525, 7.951], [1.877, 3.786, 12.016], [0.042, 10.028, 6.023], [5.526, 4.259, 12.266], [0.935, 9.432, 12.874], [6.75, 5.894, 5.294], [2.852, 5.616, 9.2], [5.699, 9.894, 12.529], [1.043, 8.726, 6.229], [5.511, 8.055, 9.779], [2.514, 9.02, 5.67], [9.442, 9.755, 8.355], [10.202, 2.804, 8.901], [4.476, 9.098, 7.573], [3.258, 9.71, 11.45], [7.927, 3.803, 6.608], [1.607, 1.073, 11.463], [8.487, 1.21, 6.804], [6.241, 7.198, 10.96], [0.999, 2.996, 9.826], [0.017, 8.71, 8.979], [7.603, 8.038, 11.298], [3.513, 2.834, 6.014], [1.022, 2.551, 11.386], [8.698, 1.968, 11.158], [0.571, 7.324, 5.569], [4.574, 1.642, 6.387], [4.758, 7.742, 8.407], [1.358, 5.35, 11.711], [9.108, 1.857, 9.62], [5.195, 0.845, 10.452], [4.027, 1.328, 12.909], [0.358, 5.767, 6.008], [9.356, 4.323, 9.031], [0.81, 9.281, 10.276], [5.62, 6.753, 7.47], [9.351, 6.058, 8.534], [1.5, 5.704, 10.104], [6.506, 5.677, 10.299], [4.083, 9.208, 5.993], [3.909, 5.396, 10.457], [9.436, 5.502, 13.448], [9.804, 0.37, 7.227], [9.677, 7.356, 9.402], [4.896, 7.964, 5.268], [0.142, 5.61, 7.629], [4.504, 1.344, 7.991], [8.183, 0.502, 11.542], [10.272, 5.327, 12.072], [0.369, 1.413, 7.931], [4.37, 0.25, 5.569], [5.312, 4.619, 10.639], [9.456, 5.36, 5.272], [9.689, 6.972, 14.029], [3.315, 7.041, 8.574], [1.638, 9.951, 11.512], [7.086, 3.848, 12.694], [8.207, 6.273, 7.42], [3.06, 4.377, 6.327], [7.349, 2.369, 7.016], [6.614, 7.374, 17.83], [10.049, 4.763, 23.53], [6.552, 7.57, 23.585], [8.366, 9.744, 19.514], [1.302, 8.721, 23.154], [10.051, 10.013, 23.531], [8.299, 3.471, 23.159], [6.515, 3.329, 19.677], [1.301, 7.251, 21.764], [1.299, 4.727, 21.572], [3.049, 4.764, 23.525], [2.897, 3.358, 19.294], [7.277, 2.812, 13.898], [3.051, 0.888, 22.055], [3.066, 0.614, 19.853], [8.302, 8.72, 23.158], [6.547, 2.321, 23.586], [6.55, 0.884, 22.061], [1.3, 3.471, 23.154], [8.298, 2.0, 21.772], [6.606, 0.608, 19.937], [3.051, 6.138, 22.056], [8.207, 4.611, 19.384], [4.809, 9.977, 21.573], [8.593, 8.537, 17.834], [3.051, 7.574, 23.581], [4.806, 4.728, 21.574], [4.801, 3.471, 23.156], [3.074, 5.856, 19.915], [6.502, 5.829, 19.876], [1.316, 9.83, 19.461], [8.301, 7.25, 21.77], [9.498, 1.957, 15.897], [6.788, 1.537, 16.17], [8.3, 4.724, 21.575], [3.003, 7.23, 18.378], [10.111, 7.238, 18.347], [3.163, 1.74, 18.011], [4.803, 7.252, 21.767], [10.048, 0.885, 22.058], [4.774, 5.761, 17.878], [10.066, 3.384, 19.505], [1.348, 8.413, 17.957], [8.186, 3.194, 17.773], [8.3, 9.975, 21.576], [6.514, 1.852, 18.274], [6.55, 4.761, 23.533], [10.037, 0.659, 19.882], [1.295, 5.918, 17.966], [6.675, 4.487, 15.93], [1.299, 9.977, 21.572], [9.989, 1.912, 18.133], [10.054, 7.573, 23.582], [4.811, 9.665, 19.487], [4.804, 8.721, 23.156], [1.298, 2.0, 21.764], [1.256, 4.535, 19.408], [3.013, 8.593, 19.848], [6.632, 8.62, 19.472], [10.04, 5.893, 19.913], [6.552, 6.135, 22.059], [4.801, 2.002, 21.766], [10.05, 6.136, 22.057], [6.551, 10.011, 23.534], [3.052, 10.014, 23.524], [8.34, 6.036, 17.966], [3.048, 2.324, 23.58], [4.864, 0.6, 18.072], [4.816, 4.489, 19.452], [1.272, 0.817, 18.01], [10.051, 2.323, 23.583], [10.108, 8.596, 19.832], [4.654, 8.282, 17.982], [8.311, 0.612, 17.989], [3.33, 1.414, 16.017], [10.188, 9.255, 15.654], [7.718, 2.952, 15.688], [4.916, 4.716, 16.188], [1.496, 2.411, 14.314], [4.443, 6.218, 15.41], [3.318, 2.134, 14.424], [5.375, 7.035, 12.273], [4.082, 5.809, 13.354], [8.07, 9.872, 16.039], [0.913, 3.28, 17.19], [10.148, 8.743, 14.021], [0.337, 3.122, 15.449], [8.411, 9.477, 13.819], [7.428, 9.56, 12.274], [4.84, 3.171, 17.712], [6.688, 8.319, 16.187], [7.548, 3.088, 11.348], [7.885, 5.211, 13.036], [9.808, 4.44, 14.661], [4.049, 3.786, 14.731]]}, "notes_on_the_results": {"known_limit": "Where our DFT code holds a lanthanide's 4f shell in the core, it uses pslibrary's PAW files with an added f projector. That projector was set by agreement with VASP, so a repeat in VASP isn't wholly independent. "}, "run_times": ["melt and quench of 2 cells with the learned potential PET-MAD, 64 runs (167 atoms): 1,998 to 6,622 s each on 4 vCPUs (AMD EPYC, Intel Xeon).", "r²SCAN relaxation in our DFT code, 128 runs (167 atoms): 124 to 1,223 s each on 16 vCPUs (AMD EPYC, Intel Xeon).", "HSE06 single point in our DFT code, 4 runs (167 atoms): 518 to 1,206 s each on 16 vCPUs (AMD EPYC, Intel Xeon)."]}